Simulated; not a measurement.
{"formula": "AuAlO2", "space_group": "R-3m", "property": "Mössbauer parameters", "of": {"nucleus": "197Au"}, "method": {"name": "r²SCAN", "program": "dft", "known_error": "Those of linear gold(I) were 11 to 38% too small, and those of square-planar gold(III) up to 1.9 mm/s off, most of all where the measured one is near zero."}, "notes": ["Spin–orbit coupling is left out, which can move the gradients at and beside Au. In our tests it moved some heavy elements' by next to nothing, and Bi's in Bi₂Se₃ by over half."], "caution": "The crystal's structure or ground state is in some doubt; see the notes after the results.", "values": {"sites": {"Au": {"isomer_shift_mm_per_s": null, "quadrupole_splitting_mm_per_s": -1.36, "Vzz_1e21_V_per_m2": -12.8, "asymmetry": 0, "Vzz_axis": "along c (towards a neighbouring O)"}}}, "structure": {"cell": {"a": 2.9, "c": 18.336}, "sites": [["Au", "3a", 0, 0, 0], ["Al", "3b", 0, 0, 0.5], ["O", "6c", 0, 0, 0.1153]], "relaxed_in": "r²SCAN", "starting_structure": "a calculated one from the Open Quantum Materials Database"}, "ground_state": {"method": "r²SCAN", "program": "dft", "energy_above_hull_meV_per_atom": 15, "magnetic_order": "none"}, "notes_on_the_results": {"notes": ["The parameters are for atoms at rest. Velocities are for the γ ray of 77.3 keV. The splitting has the sign of eQVzz, for the ground level's tabulated quadrupole moment Q of +547 mb (Stone, IAEA, INDC(NDS)-0833, 2021).", "At Au the isomer shift comes out as −1.07 mm/s.", "By Löwdin's projections in the DFT code, Au's d orbitals hold 9.61 electrons, and dxy + dx²−y² − (dxz + dyz)/2 − dz² is +0.27, with z along the axis of Vzz. These counts move charge from anions to cations, so they compare only between sites with like neighbours, and to about 0.03 electron. A positive imbalance makes Vzz more positive, but uneven p orbitals, which aren't counted, often outweigh it.", "The isomer shift is against a source in Pt, from the density at the nucleus by a straight line that is fitted to the measured shifts of 12 sites. It misses those by nearly a fifth of their range, so the shift isn't given as a value.", "The remaining notes are on the crystal's structure and ground state.", "In our tests on compounds of Rh, Ir, Pd, Pt or Au with oxygen or a halogen, so narrow a gap in r²SCAN was typically 45 to 65% narrower than HSE06's, which may itself be too wide."]}, "run_times": {"this_property": ["r²SCAN single point with electric field gradients (4 atoms, 1,024 k-points): 8 s on 4 vCPUs (Intel Xeon).", "r²SCAN single point (4 atoms, 1,024 k-points): 4 s on 4 vCPUs (AMD EPYC).", "Together these used 48 vCPU-seconds."]}}